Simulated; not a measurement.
{"formula": "AgGaCr4S8", "space_group": "F-43m", "property": "surface energy and band edges", "of": {"face": "(1 0 0)", "terminations": ["Ag, with 2 S at 1.19 Å beneath it as cut", "2 S, with 2 Cr at 0.10 Å, 2 S at 0.21 Å and Ga at 1.33 Å beneath it as cut"]}, "method": {"name": "r²SCAN on a slab", "program": "dft"}, "notes": ["The cut breaks 7.8 Cr–S (2.48 Å) and 3.9 Ag–S (2.43 Å) bonds per nm², for the two new faces together.", "The slab's two sides differ, so its energy and stress are their means, and any pair of numbers is in the order of the terminations.", "The slab is bare and stoichiometric. A learned potential (PET-OMat) chose its cut.", "The remaining notes are on the crystal's structure and ground state.", "r²SCAN can choose the wrong magnetic order, or give one to a crystal that really has none."], "caution": "Some of these results are doubtful; see the notes after them.", "structure": {"cell": {"a": 10.099}, "sites": [["Ag", "4a", 0, 0, 0], ["Ga", "4c", 0.25, 0.25, 0.25], ["Cr", "16e", 0.6283, 0.6283, 0.6283], ["S", "16e", 0.3829, 0.3829, 0.3829], ["S", "16e", 0.8608, 0.8608, 0.8608]], "relaxed_in": "r²SCAN", "starting_structure": "a calculated one, made by putting other elements into a structure from the Materials Project or the Crystallography Open Database and relaxing it with the learned potential PET-OMat", "slab": {"atoms": 84, "thickness_A": 30.2, "surface_cell": {"a": 7.15, "b": 7.15, "gamma": 90.0}}}, "values": {"mean_surface_energy_J_per_m2": null, "ionisation_energy_eV": null, "electron_affinity_eV": null}, "ground_state": {"method": "r²SCAN", "program": "dft", "energy_above_hull_meV_per_atom": 0, "magnetic_order": "antiferromagnetic"}, "notes_on_the_results": {"notes": ["As cut, the slab has an electric field inside, from a polar cut or from charge that passes between its sides, and it wasn't relaxed. Another termination of this face needn't have one. Such a field tilts a slab's levels, and makes its energy depend on its thickness. So its figures are unreliable, and none is given as a value.", "The remaining notes are on the crystal's structure and ground state.", "In its magnetic order, a distortion strains the crystal by up to 0.2%, which is averaged out in the structure that is given.", "Without a U, the gap in r²SCAN of a compound with moments on an open d shell can be several times too narrow."], "on_the_method": {"known_error": "None applies, since it gives no value."}}, "run_times": {"this_property": ["The learned potential PET-OMat, first guess at the structure, which DFT may not use (28 atoms): 7 s on 4 vCPUs (AMD EPYC).", "The learned potential PET-OMat, screening and relaxations of candidate slabs, 8 runs: from 17 s (at most 96 atoms) to 3.6 min (at most 200 atoms, 1 face) on 16 vCPUs, summing to 18 min.", "r²SCAN single point, 13 runs (spin-polarised): from 32 s (56 atoms, 6 k-points, cell with vacuum) to 6.7 min (84 atoms, 40 k-points, cell with vacuum) on 16 vCPUs (AMD EPYC), summing to 46 min.", "r²SCAN single point, 5 runs (28 atoms, spin-polarised): from 36 s (3×3×3 k-mesh) to 76 s (36 k-points) on 4 vCPUs (AMD EPYC), summing to 5.0 min.", "r²SCAN single point, 4 runs (spin-polarised, cell with vacuum): from 11 min (140 atoms, 30 k-points) to 15 min (140 atoms, 32 k-points) on 32 vCPUs (Intel Xeon), summing to 52 min.", "r²SCAN single point (28 atoms, 448 k-points, spin-polarised): 8.9 min on 4 vCPUs (Intel Xeon Platinum 8259CL).", "r²SCAN single point, 2 runs (28 atoms, spin-polarised): 29 s (60 k-points) and 2.4 min (480 k-points) on 16 vCPUs (AMD EPYC).", "r²SCAN single point (28 atoms, 512 k-points, spin-polarised): 8 s on one H100 GPU.", "r²SCAN relaxation in a fixed cell, 2 runs (spin-polarised, cell with vacuum, 5 steps): 76 s (56 atoms, 6 k-points) and 3.3 min (84 atoms, 12 k-points) on 16 vCPUs (AMD EPYC).", "r²SCAN single point with band energies (84 atoms, 12 k-points, bands at 14 k-points, spin-polarised, cell with vacuum): 2.9 min on 16 vCPUs (AMD EPYC).", "r²SCAN single point with band energies (28 atoms, 18 k-points, bands at 1 k-point, spin-polarised): 32 s on 4 vCPUs (AMD EPYC).", "HSE06 single point with band energies (28 atoms, 18 k-points, bands at 1 k-point, spin-polarised): 69 s on 16 vCPUs (AMD EPYC).", "HSE06 single point (56 atoms, 6 k-points, spin-polarised, cell with vacuum): 7.0 min on 16 vCPUs (AMD EPYC).", "Together these used 51 vCPU-hours and 8 s of an H100.", "These runs were for 7 cuts of its faces together."]}}